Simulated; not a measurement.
{"formula": "TmMnGe", "space_group": "Pnma", "property": "magnetic moments under pressure", "method": {"name": "r²SCAN, from cells of slightly less and more volume with the shape and atoms relaxed, at 0 K", "program": "our DFT code", "known_error": "In our tests of r²SCAN on three strongly magnetic metals, the net moment's fall with pressure was within 12% of the measured one in two of them, but three times too small in YFe₂, and in 29 crystals whose d ln m/d ln V was 1 or more, another meta-GGA found no magnetic order in half, and typically differed by a factor of two in the rest; none of those tests used our PAW files with 4f in the core."}, "notes": ["r²SCAN can give V, Cr or Mn moments that are too large, or that the real metal lacks, and may then make it far too soft. In one test, on ten metals in which a third or more of the atoms were of those elements and had at least 1 μB, three bulk moduli were 24 to 43% below the measured ones, and the rest within 18%.", "The remaining notes are on the crystal's structure and ground state.", "Tm is calculated as trivalent, with its 4f electrons held in the core, so their moment and levels are left out. Its PAW file is pslibrary's, regenerated with an added f projector that was set by agreement with VASP.", "r²SCAN can give a metal moments that are too large, or that the real one lacks, and can choose the wrong order.", "r²SCAN's large moments on Mn made several metals' volumes over 5% too large in our tests."], "caution": "The crystal's structure or ground state is in some doubt; see the notes after the results.", "values": {"log_moment_slope_with_log_volume": 0.57, "hydrostatic_bulk_modulus_GPa": 86.7}, "structure": {"cell": {"a": 6.948, "b": 4.082, "c": 8.1}, "sites": [["Tm", "4c", 0.0306, 0.25, 0.1799], ["Mn", "4c", 0.1371, 0.25, 0.5592], ["Ge", "4c", 0.265, 0.25, 0.8763]], "relaxed_in": "r²SCAN", "starting_structure": "a measured one from the Crystallography Open Database"}, "ground_state": {"method": "r²SCAN", "program": "our DFT code", "energy_above_hull_meV_per_atom": 0, "magnetic_order_without_4f_moments": "antiferromagnetic"}, "notes_on_the_results": {"notes": ["With 2% less and more volume (steps of 0.02 in ln V), and the shape and atoms relaxed, in the same magnetic order, the pressure changes by +1.80 and −1.67 GPa, which is a bulk modulus of 86.7 GPa. Each 1% of volume changes a by 0.30%, b by 0.30% and c by 0.40%.", "The integral of the spin density's size, which is 1.47 μB per atom, changes by −1.18% when squeezed and by +1.12% when stretched, so d ln m/d ln V is 0.57.", "The remaining notes are on the crystal's structure and ground state.", "In its magnetic order, a distortion strains the crystal by up to 1.1% and shifts atoms by up to 0.03 Å, which is averaged out in the structure that is given."]}, "run_times": {"this_property": ["Our DFT code, r²SCAN relaxation in a fixed cell, 7 runs (24 atoms, 200 k-points, spin-polarised): from 2.6 min (4 steps) to 6.3 min (5 steps) on 16 vCPUs, summing to 32 min."]}}